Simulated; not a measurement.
{"property": "core-level binding energies and their shifts (XPS)", "surface": "α-cristobalite SiO₂(101) with 4.9 single silanols per nm²", "species": "What this step leaves on the surface.", "step": "Ligand's removal by a hydrogen atom, on α-cristobalite SiO₂(101) with 4.9 single silanols per nm²: first Sb(OEt)₃ binds at O–H and loses OEt as EtOH; and in this step an H atom takes the grafted group's OEt, as EtOH", "equation": "O–Sb(OEt)₂* + H → O–Sb(OEt)* + EtOH", "notation": "A star marks what is bound to the surface. The atoms before a grafted atom count the surface's hydrogens that its ligands have taken, and it may be bonded to more. OEt is ethoxo.", "molecules": ["Sb(OEt)₃, triethoxoantimony", "H, hydrogen atom", "EtOH, ethanol"], "structure_from": "r²SCAN+rVV10 in our DFT code relaxed it, after a search with a learned potential. In that functional the step's energy is -0.79 eV, where a negative one is downhill. That doesn't show that the step occurs, and the product may have lower forms.", "series": ["Core levels after a step on α-cristobalite SiO₂(101) with 4.9 single silanols per nm²: first M(OEt)₃ binds at O–H and loses OEt as EtOH; and in this step an H atom takes the grafted group's OEt, as EtOH, changing the central atom M", "Core levels after a step on α-cristobalite SiO₂(101) with 4.9 single silanols per nm²: first SbL₃ binds at O–H and loses L as HL; and in this step an H atom takes the grafted group's L, as HL, changing the ligand L"], "slab": "The slab was cut from the bulk crystal, with two sheets of tetrahedra. Its lowest layers are held at the bulk's places, and their cut bonds are capped with H. Its top was annealed with the learned potential PET-MAD-S 1.6, and r²SCAN+rVV10 then chose among several forms. Here its cell has 65 O, 32 Si, 20 H, Sb and 2 C in all, on 1.63 nm², which makes 0.61 of the added species per nm².", "definition": "A binding energy is the energy that takes one electron out of that atom's core shell, with the other electrons relaxed and the nuclei held, as in the main line of an X-ray photoelectron spectrum (XPS). It counts from the clean face's vacuum level, with the substrate's own lines held where they are on the clean face, as spectra are aligned in practice. A measured spectrum counts from the sample's Fermi level, and so lies several eV lower, so it's the distances between the lines here, the substrate's included, that compare with one. A shift is this line less the other, so that a positive one is a higher binding energy. Its initial-state part is the change in the depth of the shell's Kohn–Sham level without a hole, and its final-state part is the rest, which is negative where the hole is better screened. Satellites, multiplets and vibrations are left out.", "method": "Plane-wave PAW DFT in VASP 6.6.1, in r²SCAN, HSE06 and PBEsol, all on that one structure, with a cutoff of 450 eV, real-space projectors, Gaussian smearing of 0.05 eV, the Γ point, and the Coulomb kernel cut off across the vacuum. The PAW files are O, Si_GW, H, Sb_d_GW and C. Each energy is the difference of two self-consistent total energies, with and without the hole (ΔSCF). The hole is spherical and has no spin, and the rest of the core is frozen. The runs are spin-polarised, with the total moment held at 1 μB. The electron leaves the slab. Our own classical correction turns the thin slab, with a hole in every cell, into a thick solid with one hole. It treats the hole as a charge in a layered dielectric (after Komsa and Pasquarello, Phys. Rev. Lett. 110, 095505, 2013), whose permittivity is the slab's own answer to a field in r²SCAN. With a hole the bands' fillings are held, with few or no empty bands, so VASP's warnings of too few bands and of their order are expected. The energy is minimised until a step gains under 3 meV, or for at most 21 steps (twice, if those still gain over 30), in PBEsol from the ground state's orbitals, and then in each other functional from the last one's. That aims at the state which grows out of the ground state, though where the hole pulls an empty level down, electrons can drift into it. Charges are Bader's, from critic2, and count the hole's own. They're only a rough guide to a shift, since a hole makes its atom's basin swell, and the border between two atoms of one element moves easily. So a species' gain of Bader electrons overstates what the hole draws from the slab, most of all where its atom is bonded to the surface. A bond here is a distance within about 0.4 Å of the sum of two covalent radii.", "scale": "The calculation gives only differences, so each functional is made to match one measured line of each element, which no shift depends on: Sb 3d5/2 at 528.2 eV from the Fermi level in antimony (as given by the X-Ray Data Booklet), with HSE06 made to match r²SCAN on SbH3 gas instead; O 1s at 539.9 eV in H2O gas (as given by Ozaki et al., 2016); C 1s at 290.84 eV in CH4 gas (as given by Wang and Chong, 2025); Si 2p3/2 at 107.1 eV in SiH4 gas (our estimate from the 107.3 eV that Ozaki et al., 2016 give for Si 2p, which we take for the doublet's centre). ", "known_errors": "Our lab check was on OH, water and small molecules on oxides, half of them on TiO₂. r²SCAN missed 14 measured shifts between two lines of one element in one sample by 0.30 eV on average, or 11% of their mean size (HSE06 by 0.31 eV and PBEsol by 0.29 eV), and by 1.1 at most, and had the right sign in 14 of the 14 of 0.2 eV or more. It missed 4 distances between lines of unlike elements by 0.34 eV on average, or 0.16% (HSE06 by 0.26 eV and PBEsol by 0.53 eV), and by 0.5 at most. That met our own marks. It had no case like this one, with such a species on this sort of substrate, so these values' errors may be larger. The scale of Sb is set in a metallic crystal, and carries over to other materials less well. On such scales r²SCAN's binding energies of gases were off from measurements by -0.1 to +0.1 eV for Sn, -1.2 to -0.3 eV for Ti, -1.1 to -0.3 eV for Cr, +0.3 to +0.4 eV for Fe and +0.2 to +0.9 eV for Co (at most 0.3%), and no other element was tested. A distance between such a line and another element's has that error too, and shifts between like compounds should be surer. On the molecules by which we chose the PAW files, r²SCAN's shifts differed on average from those of all-electron PySCF, whose whole core relaxes, by 0.01 eV for Sb (0%; 3 molecules; 0.03 eV in the final-state part alone), 0.03 eV for O (2%; 8 molecules; 0.05 eV in the final-state part alone), 0.05 eV for C (1%; 10 molecules; 0.03 eV in the final-state part alone) and 0.18 eV for Si (7%; 6 molecules; 0.11 eV in the final-state part alone). In tests on a few insulators and semiconductors, a line moved by 0.03 eV on average and 0.16 at most with the holes twice as far apart, at the same coverage (21 holes, in PBEsol); by 0.03 eV on average and 0.10 at most with a thicker slab (9 holes, in PBEsol); by 0.01 eV on average and 0.08 at most with a finer k-mesh (15 holes, in PBEsol); by 0.03 eV on average and 0.13 at most with a cutoff of 600 eV and exact projectors (9 holes, in r²SCAN). Between our thin slabs of one compound, the distance of the substrate's own lines from each other varies by up to about 0.4 eV (0.7 in SrTiO₃). No shift of a surface species from a free molecule was checked against measurements, and such a one also has the error of the face's vacuum level. The lines are for this coverage, and include the field of the species in the other cells. In three PBEsol tests outside metals, a quarter of the coverage moved a line by 0.14 to 0.37 eV, or 14 to 27% of the species' change to the vacuum level. A line also depends on its structure: bonds 0.02 Å shorter moved one molecule's Hf 4f by 0.22 eV.", "substrate": {"about": "Its own lines are of a hole on one atom near the clean slab's middle, which is only 4 Å under its outermost atoms, moved by their initial-state shifts to the mean of that element's atoms there.", "binding_energy_eV": {"Si 2p3/2": {"r²SCAN": 108.64, "HSE06": 108.69, "PBEsol": 108.4}, "O 1s": {"r²SCAN": 537.97, "HSE06": 537.95, "PBEsol": 537.94}}, "electronic_permittivity_in_the_slab's_middle_in_r²SCAN": 2.2, "change_of_the_vacuum_level_from_the_clean_face's_in_r²SCAN_eV": -0.06}, "lines": [{"line": "Sb 3d5/2", "atom": "Sb1", "which_is": "Sb in C2H5OSb, bonded to O, and to O of the surface", "atoms_like_it_with_itself": 1, "bond_lengths_ang": {"O": [1.96], "surface O": [1.98]}, "height_over_the_clean_face's_outermost_heavy_atom_ang": 1.5, "doubt": "Its energy was slow to settle, probably as electrons drifted into a level that the hole pulls down. So every functional's value may include some or all of that transfer, and a measured line may be split, or lie higher. The atom has a moment, so its measured line is split by the hole's spin, and this is only about the mean of those parts.", "binding_energy_eV": {"r²SCAN": 535.62, "HSE06": 535.76, "PBEsol": 535.55}, "shifts": [{"from": "free Sb(OEt)3's Sb bonded to 3 O", "eV": {"r²SCAN": -0.27, "HSE06": -0.27, "PBEsol": -0.27}, "initial-state_part_in_r²SCAN_eV": 0.29, "final-state_part_in_r²SCAN_eV": -0.56}], "in_r²SCAN": {"bader_charge_without_and_with_the_hole_e": [1.29, 1.76], "species'_gain_of_bader_electrons_with_the_hole": 0.25, "moment_without_and_with_the_hole_muB": [0.39, 0.42], "correction_for_the_hole's_images_already_included_eV": 2.18}}, {"line": "O 1s", "atom": "O2", "which_is": "O in C2H5OSb, bonded to C and Sb", "atoms_like_it_with_itself": 1, "bond_lengths_ang": {"C": [1.43], "Sb": [1.96]}, "height_over_the_clean_face's_outermost_heavy_atom_ang": 2.3, "doubt": "Its energy was slow to settle, probably as electrons drifted into a level that the hole pulls down. So every functional's value may include some or all of that transfer, and a measured line may be split, or lie higher. ", "binding_energy_eV": {"r²SCAN": 536.71, "HSE06": 536.66, "PBEsol": 536.91}, "shifts": [{"from": "the substrate's own line", "eV": {"r²SCAN": -1.27, "HSE06": -1.29, "PBEsol": -1.03}, "initial-state_part_in_r²SCAN_eV": -0.56, "final-state_part_in_r²SCAN_eV": -0.71}, {"from": "free Sb(OEt)3's O bonded to C and Sb", "eV": {"r²SCAN": -0.25, "HSE06": -0.28, "PBEsol": -0.19}, "initial-state_part_in_r²SCAN_eV": 0.41, "final-state_part_in_r²SCAN_eV": -0.66}], "in_r²SCAN": {"bader_charge_without_and_with_the_hole_e": [-1.17, -0.7], "species'_gain_of_bader_electrons_with_the_hole": 0.15, "correction_for_the_hole's_images_already_included_eV": 2.22}}, {"line": "C 1s", "atom": "C3", "which_is": "C in C2H5OSb, bonded to 2 H, O and C", "atoms_like_it_with_itself": 1, "bond_lengths_ang": {"H": [1.09, 1.1], "O": [1.43], "C": [1.51]}, "height_over_the_clean_face's_outermost_heavy_atom_ang": 1.6, "doubt": "Its energy was slow to settle, probably as electrons drifted into a level that the hole pulls down. So every functional's value may include some or all of that transfer, and a measured line may be split, or lie higher. ", "binding_energy_eV": {"r²SCAN": 291.46, "HSE06": 291.45, "PBEsol": 291.61}, "shifts": [{"from": "free Sb(OEt)3's C bonded to 2 H, O and C", "eV": {"r²SCAN": -0.33, "HSE06": -0.37, "PBEsol": -0.19}, "initial-state_part_in_r²SCAN_eV": 0.22, "final-state_part_in_r²SCAN_eV": -0.55}], "in_r²SCAN": {"bader_charge_without_and_with_the_hole_e": [0.6, -0.52], "species'_gain_of_bader_electrons_with_the_hole": 0.09, "correction_for_the_hole's_images_already_included_eV": 2.2}}, {"line": "C 1s", "atom": "C4", "which_is": "C in C2H5OSb, bonded to 3 H and C", "atoms_like_it_with_itself": 1, "bond_lengths_ang": {"H": [1.09, 1.09, 1.09], "C": [1.51]}, "height_over_the_clean_face's_outermost_heavy_atom_ang": 1.3, "doubt": "Its energy was slow to settle, probably as electrons drifted into a level that the hole pulls down. So every functional's value may include some or all of that transfer, and a measured line may be split, or lie higher. ", "binding_energy_eV": {"r²SCAN": 289.94, "HSE06": 289.93, "PBEsol": 290.01}, "shifts": [{"from": "free Sb(OEt)3's C bonded to 3 H and C", "eV": {"r²SCAN": -0.49, "HSE06": -0.5, "PBEsol": -0.45}, "initial-state_part_in_r²SCAN_eV": 0.26, "final-state_part_in_r²SCAN_eV": -0.75}], "in_r²SCAN": {"bader_charge_without_and_with_the_hole_e": [0.04, -1.11], "species'_gain_of_bader_electrons_with_the_hole": 0.07, "correction_for_the_hole's_images_already_included_eV": 2.18}}, {"line": "O 1s", "atom": "O5", "which_is": "surface O bonded to Si, and to Sb of the species", "atoms_like_it_with_itself": 1, "bond_lengths_ang": {"Si": [1.61], "species Sb": [1.98]}, "height_over_the_clean_face's_outermost_heavy_atom_ang": -0.3, "doubt": "Its energy was slow to settle, probably as electrons drifted into a level that the hole pulls down. So every functional's value may include some or all of that transfer, and a measured line may be split, or lie higher. ", "binding_energy_eV": {"r²SCAN": 536.92, "HSE06": 536.86, "PBEsol": 537.03}, "shifts": [{"from": "the substrate's own line", "eV": {"r²SCAN": -1.05, "HSE06": -1.09, "PBEsol": -0.91}, "initial-state_part_in_r²SCAN_eV": -0.37, "final-state_part_in_r²SCAN_eV": -0.68}], "in_r²SCAN": {"bader_charge_without_and_with_the_hole_e": [-1.47, -0.86], "correction_for_the_hole's_images_already_included_eV": 2.07}}], "agreement_of_the_functionals": {"shifts_whose_sign_they_agree_on": 6, "shifts_whose_sign_they_disagree_on": 0, "their_mean_span": "0.13 eV, or 21% of the shifts' mean size"}, "clean_face's_top_atoms'_binding_energies_in_r²SCAN_eV": ["O bonded to H and Si, 0.3 Å deep: 538.52", "O bonded to 2 Si, 1.3 Å deep: 538.13", "O bonded to 2 Si, 1.9 Å deep: 538.04", "O bonded to 2 Si, 2.9 Å deep: 537.98"], "structure": {"about": "In Å, with z along the outward normal. The atoms with lines are numbered, and the rest of the species and the slab's nearest atoms follow.", "cell_ang": [[12.857, 0.0, 0.0], [-2.052, 12.692, 0.0], [0.0, 0.0, 21.0]], "atoms": ["Sb1 0.00 0.00 0.00", "O2 -1.76 -0.22 0.83", "C3 -2.90 -0.72 0.14", "C4 -2.77 -2.19 -0.22", "O5 -0.72 0.33 -1.82", "H -3.68 -2.54 -0.70", "H -2.58 -2.79 0.68", "H -1.94 -2.35 -0.91", "H -3.09 -0.12 -0.76", "H -3.75 -0.57 0.82", "Si -0.84 -0.39 -3.25", "O -0.28 0.66 -4.37", "O 0.02 -1.76 -3.31", "O -2.35 -0.83 -3.60", "O -1.12 -4.13 -2.80", "H -6.17 -3.62 -1.38", "O -4.86 -0.97 -2.80", "H -0.50 3.06 -1.08", "O -6.46 -2.71 -1.47", "O -3.68 1.37 -3.37", "O -3.72 -4.25 -3.24", "Si -3.82 -0.19 -3.77", "O 2.79 0.47 -1.45", "O 1.69 2.07 -3.21", "Si 0.53 2.06 -4.34", "Si -6.13 -1.97 -2.89", "H 3.06 -0.45 -1.40", "Si -2.40 -5.12 -2.88", "O -1.06 3.76 -1.42", "O -2.77 -5.82 -1.45", "Si -0.08 -3.32 -3.73", "H -3.35 3.38 -1.43"]}, "run_times": ["the ground state of a slab in VASP, in PBEsol and then r²SCAN and then HSE06, with its answer to a field (120 atoms): 4,557 s on 16 vCPUs (Intel Xeon).", "a core hole of a slab in VASP, in PBEsol and then r²SCAN and then HSE06, 5 runs (120 atoms): 1,517 to 3,497 s each on 16 vCPUs (AMD EPYC, Intel Xeon)."]}